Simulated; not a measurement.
{"formula": "NaScCl4", "space_group": "Pbcn", "property": "Bader charges", "method": {"name": "r²SCAN+rVV10, with Bader's analysis of the density", "program": "our DFT code", "known_error": "In our tests on over 100 crystals, our DFT code's and VASP's mean charges of an element differed by 0.01 e in the median, and by about 0.3 e at most, in perchlorates, where our DFT code's match a calculation with all the electrons."}, "notes": ["A Bader charge is not an oxidation state: in a salt it's usually smaller, and in an alloy it also counts how the atoms share the space.", "Our own script averages the atoms' charges, and gives any maximum of the density on a bond between two like atoms of a non-metal or metalloid to those atoms.", "The remaining notes are on the crystal's structure and ground state.", "The gap of a halide in r²SCAN+rVV10 is typically 25 to 35% too narrow, by our tests."], "caution": "The crystal's structure or ground state is in some doubt; see the notes after the results.", "structure": {"cell": {"a": 6.092, "b": 15.35, "c": 6.347}, "sites": [["Na", "4c", 0, 0.1797, 0.25], ["Sc", "4c", 0, 0.4289, 0.25], ["Cl", "8d", 0.2298, 0.4498, 0.574], ["Cl", "8d", 0.239, 0.3205, 0.1038]], "relaxed_in": "r²SCAN+rVV10", "starting_structure": "a measured one from the Crystallography Open Database"}, "values": {"mean_charges_e": {"Na": 0.89, "Sc": 2.02, "Cl": -0.73}, "mean_basin_volumes_Å3": {"Na": 9.2, "Sc": 9.6, "Cl": 32.2}}, "ground_state": {"method": "r²SCAN+rVV10", "program": "our DFT code", "energy_above_hull_meV_per_atom": 1, "magnetic_order": "none"}, "notes_on_the_results": {"notes": ["The remaining notes are on the crystal's structure and ground state.", "Learned potentials relaxed some other structures of this formula and put them higher, and DFT didn't calculate them, so one may still be lower."]}, "run_times": {"this_property": ["Our DFT code, r²SCAN+rVV10 single point with Bader charges (24 atoms, 72 k-points): 13 s on 16 vCPUs (AMD EPYC)."]}}